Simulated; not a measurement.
{"formula": "CrVI4", "space_group": "P-1", "property": "refractive index and optical absorption", "method": {"name": "r²SCAN+U+rVV10 by independent particles, moved to HSE06's gap, without excitons, local fields, phonons or spin–orbit coupling", "program": "dft", "known_error": "We have no test on magnets, and in our tests on 54 other crystals with direct gaps over 1.2 eV, it missed the refractive index measured below the gap by 3% on average."}, "notes": ["HSE06 can hold up moments and open a false gap in a compound that is really a metal, as many with one d electron or a mixed valence are.", "The onsets share the error of HSE06's gap. In our tests on 44 magnetic insulators of 3d metals, HSE06 missed the measured gap, mostly an edge of absorption, by 0.7 eV on average, and was usually too wide.", "The remaining notes are on the crystal's structure and ground state.", "In our tests on five chlorides and bromides, the gap in r²SCAN with a U was up to 1.5 eV too narrow.", "r²SCAN+U+rVV10 can choose the wrong magnetic order, or give one to a crystal that really has none.", "With a U, an order of the d orbitals can distort a crystal far more than it really does."], "caution": "Some of these results are doubtful; see the notes after them.", "structure": {"cell": {"a": 7.827, "b": 8.042, "c": 8.125, "alpha": 104.77, "beta": 117.05, "gamma": 105.05}, "sites": [["Cr", "2i", 0.2494, 0.2482, 0.2491], ["V", "2i", 0.2511, 0.7524, 0.2513], ["I", "2i", 0.0253, 0.0697, 0.7784], ["I", "2i", 0.0431, 0.5932, 0.8113], ["I", "2i", 0.4548, 0.906, 0.6907], ["I", "2i", 0.4772, 0.4307, 0.7211]], "relaxed_in": "r²SCAN+U+rVV10 (U = 1 eV on Cr and 1 eV on V)", "starting_structure": "a calculated one from the Alexandria database"}, "values": {"refractive_index_at_long_wavelengths": 2.15, "electronic_permittivity": 4.63, "refractive_index_at_589_nm": 2.28, "refractive_index_at_589_nm_by_polarisation": {"at 27° from c": 2.17, "at 49° from b": 2.28, "at 43° from b": 2.37}, "birefringence_at_long_wavelengths": 0.131, "birefringence_at_589_nm": 0.192, "abbe_number": null, "onset_of_direct_absorption_at_1_per_μm_eV": 2.24, "onset_above_band_gap_eV": 0.06, "onset_of_direct_absorption_at_10_per_μm_eV": 3.08, "direct_absorption_at_589_nm_per_μm": 0, "efficiency_of_an_ideal_solar_cell_0.5_μm_thick_by_direct_absorption_percent": 12.1}, "ground_state": {"method": "r²SCAN+U+rVV10", "program": "dft", "energy_above_hull_meV_per_atom": 9, "magnetic_order": "antiferromagnetic", "kind_of_order_is_decided_in_this_method": false}, "notes_on_the_results": {"notes": ["Every transition is moved up by 1.26 eV, which makes the least direct gap 2.21 eV, as in HSE06. The band gap in HSE06 is 2.17 eV, and without phonons nothing is absorbed between the two.", "The transition across r²SCAN+U+rVV10's least direct gap is forbidden or nearly so: its Kane energy 2|p|²/m is under 0.01 eV. The first transition at that point whose mean Kane energy is 1 eV or more lies 2.90 eV higher.", "Some polarisation reaches 1 per μm at 2.21 eV, but from 2.64 to 2.90 eV none does, and only at 3.12 eV do they all. The first polarisation lies at 38° from c and the last at 49° from c, 58° apart. In between, the strongest absorption falls back to 0.00 per μm, at 2.84 eV.", "Up to 9 eV, the mean ε₂, smoothed by 0.1 eV, has peaks of 0.41 at 2.4 eV, 1.1 at 3.1 eV and 6.1 at 6.9 eV.", "The mean index doesn't rise from 656 nm to 486, where it is 2.24 and 2.23, so it has no Abbe number.", "Sunlight (AM1.5G) offers 11.1 mA/cm² above the band gap of 2.17 eV, of which a film 500 nm thick on a mirror, with no reflection at its front, absorbs 7.0. With only the radiative loss of a perfect absorber with that gap, a film's efficiency would be 12.1%. That is as uncertain as the absorption near the edge.", "The shift exceeds the gap that it corrects, so the strength of the absorption near the edge is uncertain. Where that absorption is strong, the index is uncertain too, even at long wavelengths. In a magnet one shift for all transitions is crude, and those within an ion's own shell, which colour many such crystals, are missing. Local fields would lower the index and the absorption most for light polarised perpendicular to its layers. In our tests on four layered semiconductors, that index less the one within the layers was 0.2 to 0.6 too high, so a large birefringence may be half the real one, and a small one many times too small or of the wrong sign. If p, d or f levels of I form a band edge, spin–orbit coupling mixes them, which can brighten a weak or forbidden transition, though not one that parity forbids, and can shrink the spread between polarisations.", "A weaker band lies below the main absorption, and the onset at 1 per μm may be either's.", "The remaining notes are on the crystal's structure and ground state.", "The crystal's relaxation began in space group C2/m with 6 atoms in the primitive cell, and didn't keep that symmetry.", "The magnetic order is undecided, since the lowest states are too close to rank with confidence.", "The gap depends on the order: in r²SCAN+U+rVV10 and on the same k-points, another state, with a net moment of 7.0 μB per formula unit, has a gap that is 0.45 eV narrower.", "Against the structure on which the magnetic orders were first compared, the lowest one's relaxation strains the crystal by up to 2.9% and shifts atoms by up to 0.12 Å."]}, "run_times": {"this_property": ["HSE06 single point with band energies (24 atoms, 12 k-points, bands at 6 k-points, spin-polarised): 3.4 min on 32 vCPUs (Intel Xeon).", "r²SCAN+U+rVV10 single point with independent-particle optics (24 atoms, 72 k-points, 366 bands, k·p interpolation between the k-points, spin-polarised): 9.5 min on 16 vCPUs (Intel Xeon).", "r²SCAN+U+rVV10 single point with independent-particle optics (24 atoms, 72 k-points, 1 k-point for the optics, 79 empty bands, spin-polarised): 94 s on 16 vCPUs (AMD EPYC).", "Together these used 4.8 vCPU-hours."]}}